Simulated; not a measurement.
{"film": "hydrogenated amorphous carbon (a-C:H) with 36% H", "guest": "Ti", "charge": "0", "method": "Plane-wave PAW DFT in our DFT code, at Γ, in fixed periodic cells with one added atom of the guest. Many starts were proposed by a learned potential, and r²SCAN found every structure here, with a cutoff of 330 eV, coarse grids and a held total spin. Energies are single points at those structures, with a free spin and the program's search for lower electronic states, in r²SCAN, r²SCAN+rVV10 and PBEsol at 570 eV, and in HSE06 and DD-PBE0 at 510 eV. (The cutoffs are smooth, and the program's warnings quote their upper ends, 10% higher.) Another method may prefer another site, spin or path than r²SCAN's. DD-PBE0 is PBE0 with 1/ε∞ of exact exchange, here 0.27. A full shell with a wide gap was tested for a magnetic state only in r²SCAN. There is no spin–orbit coupling, and no thermal or zero-point term. A cell's highest filled and lowest empty Kohn–Sham levels are given where they lie at the guest, shifted for its images, which can put them outside the gap.", "cells": "The film is modelled by 5 periodic cells, with no surface, which were chosen from 12 for a low energy and a wide gap. Each was built from chosen groups, with no dangling bond, by Wooten, Winer and Weaire's bond switching on our own rough springs, at a chosen 1.75 g/cm³, so its chemistry is assumed, and a deposited film has more defects. The learned potential PET-MAD-S 1.6 then relaxed each, with or without a brief anneal, and kept whichever of 20 or more local disturbances lowered it, and r²SCAN+rVV10 relaxed it to zero stress. This record uses 2 of them.", "check_against_measurements": "This film and charge haven't been checked. In the method's main check, which it missed, singly charged ions' barriers in SiO₂ and As₂Se₃ were about a quarter too low. Six looser comparisons were from 56% too low to 31% too high, and four disputed or doubtful measurements were missed by factors of 2 to 9.", "known_errors": "Cells' barriers scatter by a median 21% of their mean. A missed chain leaves a barrier too high, and a missed site too low. Searched twice as hard from another seed, 11 barriers under 2.8 eV moved by a mean of 7% (37% at worst). Higher ones are usually too high: 11 moved by a mean of 12% (39% at worst), mostly downwards. The RPA, at r²SCAN's structures, differed from 113 full shells' barriers by a mean of 4%, and VASP's r²SCAN from 14 barriers by 1%. In cells four times as large, 9 barriers at charge +1 moved by a mean of 1.4%, and 3 other saddles weren't found again. Real films have rarer and deeper traps, and other defects, than a few small cells do.", "film_alone": {"atoms_in_a_cell": {"C": 96, "H": 54}, "density_g_per_cm3": 1.75, "r²SCAN_permittivity_at_Γ_as_a_median_of_three_cells": {"static": 3.82, "optical": 3.73}, "gap_at_Γ_eV": {"r²SCAN": 2.42, "r²SCAN+rVV10": 2.41, "PBEsol": 2.22, "HSE06": 3.15, "DD-PBE0": 4.03}}, "definitions": "A cell's barrier is the highest top on the lowest chain of hops found that takes the guest from its lowest site to a site at least 10 Å away, and counts from the lowest site. The search, in r²SCAN, pulled the guest from the low sites in many directions, ran elastic bands between some of them, converged the saddles that mattered, and relaxed to both sides of each. The other methods were run only at the first site and r²SCAN's one or two highest tops, so they can miss their own highest. It's that atom's own barrier, with no field and no other defect. The charge is the whole cell's, and the barrier has no correction for its images. The film's strain energy is that of its atoms as they stand, with the guest taken away, over the untouched film. Its lasting change compares the last site with the first, each emptied and relaxed. Two of the film's atoms count as bonded up to 0.33 Å over their covalent radii's sum, unless both are Si, Ge, B or P and they share two or more N, O or C neighbours. A bond is listed as broken or made only if their distance also changes by over 0.5 Å, and a metal's contacts with metals, Si or Ge aren't listed.", "this_charge's_mean_energy_over_the_stablest_at_mid-gap_eV": {"r²SCAN": 0.0, "HSE06": 0.0}, "mean_barrier_eV": {"r²SCAN": 4.03, "r²SCAN+rVV10": 4.02, "PBEsol": 3.99, "HSE06": 4.36, "DD-PBE0": 4.4}, "methods_spread_percent_of_r²SCAN's": 10, "methods_agree_on_the_cells'_order": true, "rates": {"about": "log₁₀ of the rate a second of such a move, from each method's mean barrier, with an assumed prefactor of 10¹³ a second, no field, and the film and the charge unchanged. An error of 0.2 eV is 1.5 powers of ten at 400 °C.", "100 °C": {"r²SCAN": -41.4, "r²SCAN+rVV10": -41.3, "PBEsol": -40.9, "HSE06": -45.9, "DD-PBE0": -46.4, "r²SCAN's_slowest_and_fastest_cells": [-42.5, -40.3]}, "400 °C": {"r²SCAN": -17.2, "r²SCAN+rVV10": -17.1, "PBEsol": -16.9, "HSE06": -19.6, "DD-PBE0": -19.9, "r²SCAN's_slowest_and_fastest_cells": [-17.8, -16.6]}}, "by_cell": {"cell 1": {"search": "11 paths that a learned potential proposed, 448 pulls (135 of them drawing together atoms of the film that had lost a bond) and 19 bands met 279 sites and 68 converged saddles, in 25,087 force calls, of which the last 7,614 gained little or nothing.", "barrier_eV": {"r²SCAN": 3.95, "r²SCAN+rVV10": 3.95, "PBEsol": 3.65, "HSE06": 4.2, "DD-PBE0": 4.23, "r²SCAN in VASP 6.6.1": 3.94}, "r²SCAN": {"lowest_site": {"film's_bonds_changed": {"broken": {"C–H": 1}}, "neighbours_Å": "H 1.77, C 2.02, C 2.06, C 2.07, H 2.47", "guest's_Bader_charge_e": 1.68, "cell's_moment_μB": 0, "lowest_empty_level": {"over_the_film's_valence_edge_eV": 2.32, "share_on_the_guest": 0.4}, "film's_strain_energy_eV": 4.74, "atoms_within_3.6_Å_of_the_guest_xyz": "H 0.80 -0.22 -1.57; C -0.30 -1.02 1.72; C -2.04 0.23 0.17; C 1.35 0.88 1.28; C 0.56 2.01 1.02; C -1.69 1.59 0.23; C -1.77 -0.56 1.50; C 0.60 0.06 2.35; H 0.68 -2.19 -0.93; H 0.87 2.80 0.34; H 2.86 -0.66 -0.53; C 2.74 0.49 1.24; C -0.41 2.28 2.16; H -1.83 -2.56 0.88; H -0.84 2.94 -1.16; H 1.33 -0.46 2.96; C -0.09 -2.47 2.18; C -1.86 2.25 1.59; C -1.85 2.62 -0.89; H -1.12 -0.75 -3.05; C -2.53 -1.82 1.22; C -0.04 1.17 3.16; C 3.35 -0.31 0.37; C -3.36 -0.28 -0.40; H -0.44 -3.11 1.37; H 1.98 -1.89 2.10; H -0.59 1.75 -3.03; C 0.87 -3.18 -1.37"}, "highest_top": {"distance_from_the_lowest_site_Å": 8.5, "film's_bonds_changed_since_then": {"broken": {"C–C": 1, "C–H": 1}, "made": {"C–H": 2}}, "neighbours_Å": "H 1.99, C 2.05, C 2.06, C 2.14, C 2.20, C 2.20, C 2.65", "guest's_Bader_charge_e": 1.61, "cell's_moment_μB": 0.0, "guest's_Hirshfeld_moment_μB": 0.2, "lowest_empty_level": {"over_the_film's_valence_edge_eV": 1.53, "share_on_the_guest": 0.35}, "film's_strain_energy_eV": 5.3, "atoms_within_3.6_Å_of_the_guest_xyz": "H 0.88 -0.81 1.59; C 0.60 1.66 1.06; C 2.06 -0.01 -0.06; C -0.78 -1.76 -0.93; C -1.81 -1.25 -0.07; C 1.72 1.34 0.30; C 1.77 -0.99 0.94; C 0.30 -2.51 -0.38; H -1.19 -1.06 2.05; C -0.04 0.12 -2.64; C -0.37 -1.35 -2.34; H -2.51 0.34 -1.24; C -1.78 -1.74 1.41; C -0.09 2.82 0.79; H -0.84 0.86 -2.70; C -2.95 -0.40 -0.56; C 2.21 2.18 -0.75; C 3.20 -0.05 -1.04; H -3.02 1.37 0.72; C -0.19 -3.38 0.69; C 0.95 -2.09 -2.64; C 2.73 -1.78 1.43; C 1.31 -2.99 -1.46"}, "hops": [{"top_eV": 2.28, "neighbours_at_the_top_Å": "H 1.70, C 2.08, C 2.10, C 2.16, C 2.23", "next_site_eV": 0.52, "neighbours_there_Å": "C 2.01, H 2.06, C 2.11, C 2.15, C 2.16", "guest_moves_Å": 1.2, "film's_largest_move_Å": 2.5}, {"top_eV": 3.27, "neighbours_at_the_top_Å": "H 1.69, H 2.03, H 2.05, C 2.11, C 2.11, H 2.13, C 2.15, C 2.35", "next_site_eV": 1.52, "neighbours_there_Å": "H 1.74, C 2.06, C 2.11, C 2.12, H 2.25, C 2.39", "guest_moves_Å": 5.1, "film's_largest_move_Å": 4.9, "lesser_sites_passed": 7}, {"top_eV": 3.94, "neighbours_at_the_top_Å": "H 1.72, H 1.95, H 2.12, C 2.13, C 2.14, C 2.29", "next_site_eV": 2.31, "neighbours_there_Å": "H 1.74, H 1.87, C 2.00, C 2.08, C 2.12, C 2.30, C 2.47", "guest_moves_Å": 2.3, "film's_largest_move_Å": 2.4, "lesser_sites_passed": 4}, {"top_eV": 3.95, "neighbours_at_the_top_Å": "H 1.99, C 2.05, C 2.06, C 2.14, C 2.20, C 2.20, C 2.65", "next_site_eV": 1.01, "neighbours_there_Å": "C 2.06, C 2.08, H 2.10, C 2.14, C 2.19, C 2.21", "guest_moves_Å": 1.9, "film's_largest_move_Å": 1.6, "lesser_sites_passed": 2}, {"top_eV": 3.21, "neighbours_at_the_top_Å": "C 2.08, C 2.08, H 2.11, C 2.14, C 2.15, C 2.24, H 2.33, C 2.64", "next_site_eV": 1.48, "neighbours_there_Å": "C 2.05, C 2.11, C 2.16, C 2.20, C 2.25, C 2.26, H 2.34", "guest_moves_Å": 0.3, "film's_largest_move_Å": 2.3, "lesser_sites_passed": 1}, {"top_eV": 2.85, "neighbours_at_the_top_Å": "H 1.96, C 2.12, C 2.14, H 2.43, H 2.43, C 2.46, C 2.64", "next_site_eV": 2.41, "neighbours_there_Å": "H 1.86, C 2.09, H 2.09, C 2.12, C 2.22, H 2.31", "guest_moves_Å": 2.7, "film's_largest_move_Å": 0.7}], "film's_bonds_changed_at_the_end": {"made": {"C–H": 1}}, "lasting_change_in_the_film_eV": 0.72}}, "cell 2": {"search": "9 paths that a learned potential proposed, 440 pulls (94 of them drawing together atoms of the film that had lost a bond) and 13 bands met 172 sites and 45 converged saddles, in 18,474 force calls, of which the last 7,387 gained little or nothing.", "barrier_eV": {"r²SCAN": 4.11, "r²SCAN+rVV10": 4.08, "PBEsol": 4.32, "HSE06": 4.53, "DD-PBE0": 4.57}, "r²SCAN": {"lowest_site": {"film's_bonds_changed": {"broken": {"C–C": 1}}, "neighbours_Å": "C 2.10, H 2.13, C 2.15, C 2.16, C 2.17, C 2.20, C 2.29, C 2.31", "guest's_Bader_charge_e": 1.62, "cell's_moment_μB": 0, "highest_filled_level": {"over_the_film's_valence_edge_eV": 0.14, "share_on_the_guest": 0.28}, "film's_strain_energy_eV": 2.55, "atoms_within_3.6_Å_of_the_guest_xyz": "C -0.09 -0.16 2.09; H 0.85 -1.71 0.94; C -0.52 -1.75 -1.15; C -0.28 1.81 -1.15; C -0.61 2.07 0.21; C -1.50 -0.71 -1.44; C -1.45 0.31 1.75; C 1.15 1.63 -1.17; C -2.36 -0.43 -0.42; C 0.96 0.77 2.13; C 0.22 -1.69 1.87; C 0.60 2.31 0.91; C -1.76 1.74 1.11; H 2.66 -0.18 -0.54; H 0.85 -0.23 -2.64; H -2.50 -1.24 0.26; H -1.50 -0.24 -2.41; H -0.95 1.83 -1.99; C -1.05 -2.84 -0.09; C -1.09 -2.45 1.47; C 1.72 2.55 -0.10; H 1.65 1.52 -2.12; C 0.08 -2.16 -2.45; C 0.72 2.24 2.40; C 2.40 0.48 2.34; C -2.48 -0.53 2.36; C 1.06 -1.20 -3.09; C 3.54 -0.12 0.09; C -3.52 0.50 -0.37"}, "highest_top": {"distance_from_the_lowest_site_Å": 7.5, "film's_bonds_changed_since_then": {"broken": {"C–C": 1, "C–H": 1}, "made": {"C–C": 1}}, "neighbours_Å": "H 1.69, C 1.94, H 1.99, C 2.22, C 2.29", "guest's_Bader_charge_e": 1.67, "cell's_moment_μB": 0.0, "guest's_Hirshfeld_moment_μB": 0.15, "highest_filled_level": {"over_the_film's_valence_edge_eV": 0.36, "share_on_the_guest": 0.16}, "film's_strain_energy_eV": 7.36, "atoms_within_3.6_Å_of_the_guest_xyz": "H -0.36 -0.79 -1.45; C 0.10 -1.80 0.70; H -1.49 0.88 -0.98; C 1.57 0.86 -1.32; C 1.57 1.65 -0.10; C 1.51 -1.63 0.62; C -0.30 -1.26 1.96; C 0.41 2.44 0.45; C -1.20 1.83 -1.47; H 2.10 -1.84 -0.26; H 2.50 0.31 -1.41; C 1.98 -1.13 1.85; C 0.86 -0.92 2.68; C 2.52 1.38 0.83; H -2.56 0.57 1.45; C -0.65 2.91 -0.54; C 1.06 1.40 -2.64; C -0.44 1.65 -2.72; C -3.10 -0.36 1.25; H -1.00 -3.36 -0.14; C -1.51 -1.58 2.82; C 0.53 3.18 1.60"}, "hops": [{"top_eV": 3.27, "neighbours_at_the_top_Å": "H 1.70, C 1.97, H 2.08, C 2.17, C 2.31", "next_site_eV": 2.39, "neighbours_there_Å": "C 2.01, H 2.05, C 2.09, C 2.12, C 2.26", "guest_moves_Å": 2.5, "film's_largest_move_Å": 2.7, "lesser_sites_passed": 1}, {"top_eV": 3.26, "neighbours_at_the_top_Å": "H 1.80, C 2.05, C 2.21, H 2.23, C 2.25", "next_site_eV": 1.22, "neighbours_there_Å": "H 1.78, C 2.15, H 2.16, C 2.20, C 2.23, C 2.25, C 2.37, C 2.39", "guest_moves_Å": 2.5, "film's_largest_move_Å": 2.7, "lesser_sites_passed": 7}, {"top_eV": 3.8, "neighbours_at_the_top_Å": "C 1.86, H 2.01, C 2.08", "next_site_eV": 0.41, "neighbours_there_Å": "C 1.97, C 2.06, C 2.24, C 2.25, C 2.26, C 2.28, C 2.35, C 2.42", "guest_moves_Å": 3.1, "film's_largest_move_Å": 2.8, "lesser_sites_passed": 4}, {"top_eV": 2.89, "neighbours_at_the_top_Å": "H 1.84, C 1.97, C 2.06, C 2.14, C 2.22, C 2.30, C 2.31, C 2.33", "next_site_eV": 1.77, "neighbours_there_Å": "C 1.99, H 2.08, C 2.08, C 2.11, C 2.17, C 2.28, C 2.30, C 2.33", "guest_moves_Å": 0.2, "film's_largest_move_Å": 2.5}, {"top_eV": 4.11, "neighbours_at_the_top_Å": "H 1.69, C 1.94, H 1.99, C 2.22, C 2.29", "next_site_eV": 2.55, "neighbours_there_Å": "C 1.97, C 2.00, C 2.06, C 2.15, H 2.21, C 2.61", "guest_moves_Å": 2.2, "film's_largest_move_Å": 2.8, "lesser_sites_passed": 2}, {"top_eV": 3.59, "neighbours_at_the_top_Å": "C 2.06, C 2.20, H 2.23, H 2.45", "next_site_eV": 3.38, "neighbours_there_Å": "H 1.72, H 1.86, C 2.15, C 2.16, C 2.19, C 2.21", "guest_moves_Å": 2.7, "film's_largest_move_Å": 1.6, "lesser_sites_passed": 2}], "film's_bonds_changed_at_the_end": {"broken": {"C–H": 1}, "made": {"C–C": 1}}, "lasting_change_in_the_film_eV": 0.0}}}, "doubts": ["Some of these results are doubtful; see the notes after them."], "notes_on_the_results": {"doubts": ["At the highest top in cell 1, the state in HSE06 and DD-PBE0 has opposite spins on different atoms, but the structure was found without spin.", "At the highest top in cell 2, the state in r²SCAN, r²SCAN+rVV10, HSE06 and DD-PBE0 has opposite spins on different atoms, but the structure was found without spin.", "In cell 2 the guest leaves the film damaged, so a lower way probably exists, which may be a collective one."]}, "run_times": ["further relaxations at one charge, in r²SCAN at the searches' cutoff, in our DFT code, 2 runs (151 atoms): 80 to 87 s each on one H100.", "a stretch of the search for hops, in r²SCAN at the searches' cutoff, in our DFT code, 4 runs (151 atoms): 420 to 1,735 s each on one H100.", "searches for saddles and their ends with a learned potential, and not DFT, 4 runs (151 atoms): 565 to 837 s each on one shared H100.", "saddles from proposed paths, in r²SCAN at the searches' cutoff, in our DFT code, 2 runs (151 atoms): 213 to 285 s each on one H100.", "bands that could complete a lower chain, in r²SCAN at the searches' cutoff, in our DFT code, 2 runs (151 atoms): 96 to 105 s each on one H100.", "single points in r²SCAN, with the search for lower states, in our DFT code, 8 runs (150 to 151 atoms): 100 to 782 s each on 8 vCPUs (AMD EPYC 9755).", "single points in r²SCAN, then r²SCAN+rVV10, then PBEsol, with the search for lower states, in our DFT code, 5 runs (151 atoms): 142 to 363 s each on 8 vCPUs (AMD EPYC 9755).", "single points in HSE06, then DD-PBE0, with the search for lower states, in our DFT code, 5 runs (151 atoms): 27 to 39 s each on one H100.", "relaxations of the film with the guest taken out, in r²SCAN at the searches' cutoff, in our DFT code, 2 runs (150 atoms): 199 to 200 s each on 4 vCPUs (AMD EPYC 9755)."]}